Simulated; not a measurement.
{"formula": "ScTi6Sn4", "space_group": "R-3m", "property": "plasma frequency and Fermi velocity", "method": {"name": "r²SCAN", "program": "The DFT code and BoltzTraP2 26.3.1", "known_error": "In our tests on 28 metals, its plasma frequencies missed the measured ones by 13% in the median and were mostly too high, most of all in the magnets Fe and FeSn, at 1.7 and 2.6 times the measured."}, "notes": ["BoltzTraP2 interpolated the bands from 1887 irreducible k-points. The sums over the Fermi surface are at 300 K, without spin–orbit coupling. The plasma frequency is Drude's, unscreened. All electrons are taken to have one mean free path λ, which isn't calculated. Correlations that make electrons heavier are left out.", "These are the figures of the magnetic order that is given, and can change much with that order.", "The remaining notes are on the crystal's structure and ground state.", "r²SCAN can give a metal moments that are too large, or that the real one lacks, and can choose the wrong order."], "caution": "The crystal's structure or ground state is in some doubt; see the notes after the results.", "values": {"plasma_frequency_eV": 2.5, "rms_fermi_velocity_1e5_m_per_s": 2.64, "resistivity_times_mean_free_path_1e-16_ohm_m2": 22.6, "lowest_plasma_frequency_eV": 1.78, "highest_plasma_frequency_eV": 2.8, "resistivity_times_mean_free_path_along_best_axis_1e-16_ohm_m2": 18.7, "resistivity_times_mean_free_path_along_worst_axis_1e-16_ohm_m2": 38.9, "spin_polarisation_of_current_percent": -26}, "structure": {"cell": {"a": 5.772, "c": 22.576}, "sites": [["Sc", "3a", 0, 0, 0], ["Ti", "18h", 0.1618, 0.8382, 0.4384], ["Sn", "6c", 0, 0, 0.1257], ["Sn", "6c", 0, 0, 0.3321]], "relaxed_in": "r²SCAN", "starting_structure": "a calculated one from the Open Quantum Materials Database"}, "ground_state": {"method": "r²SCAN", "program": "dft", "energy_above_hull_meV_per_atom": 0, "magnetic_order": "ferromagnetic", "kind_of_order_is_decided_in_this_method": false}, "notes_on_the_results": {"notes": ["The plasma frequency is 2.80 eV in the ab plane and 1.78 along c, with a root mean square of 2.50.", "The resistivity times λ is 18.7 × 10⁻¹⁶ Ω m² in the ab plane and 38.9 along c, with a harmonic mean of 22.6.", "The mean plasma frequency is 1.52 eV for the majority spin and 1.99 eV for the minority spin, which add in squares. In these sums the two spins have 0.19 and 0.49 states per eV and atom, with root-mean-square velocities of 3.01 and 2.48 × 10⁵ m/s. With one relaxation time, the current's spin polarisation is 26%, in favour of the minority spin.", "The remaining notes are on the crystal's structure and ground state.", "The magnetic order is undecided, since the lowest states are too close to rank with confidence."]}, "run_times": {"this_property": ["r²SCAN single point with band energies, 9 runs (11 atoms, 784 k-points, spin-polarised): from 29 s (bands at 40 k-points) to 74 s (bands at 826 k-points) on 16 vCPUs (AMD EPYC), summing to 8.1 min.", "BoltzTraP2, band interpolation and Boltzmann transport, 4 runs (11 atoms, 16 bands): from 4 s (40 irreducible k-points) to 30 s (1,887 irreducible k-points) on 4 vCPUs (AMD EPYC), summing to 48 s.", "Together these used 2.2 vCPU-hours."]}}